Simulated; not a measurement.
{"formula": "C13H11ClF3NO2", "space_group": "P-1", "property": "refractive index and optical absorption", "method": {"name": "r²SCAN+rVV10 by independent particles, moved to HSE06's gap, without excitons, local fields, phonons or spin–orbit coupling", "program": "dft", "known_error": "In our tests on three crystals of molecules or rare-gas atoms the refractive index was 6 to 9% too high, partly because their relaxed cells are denser than the measured ones."}, "notes": ["Local fields, which are strong in a molecule or a molecular ion, would lower the index most along its bonds, and can halve the birefringence, though they hardly changed a carbonate's.", "The onsets rest on HSE06's gap, which is too narrow in such crystals, and leave out excitons, which lower a real edge and so take back much of that error, or reverse it. In our two tests, that gap lay 0.3 and 0.4 eV above the measured edge of absorption.", "Coordinates of k are in the reciprocal axes of the conventional cell.", "The remaining notes are on the crystal's structure and ground state.", "In a crystal of molecules, the gap in r²SCAN+rVV10 was typically 35 to 45% narrower than by G₀W₀ in our tests."], "values": {"refractive_index_at_long_wavelengths": 1.73, "electronic_permittivity": 2.99, "refractive_index_at_589_nm": 1.77, "refractive_index_at_589_nm_by_polarisation": {"at 20° from a": 1.62, "nearly perpendicular to the ac plane": 1.82, "at 8° from c": 1.88}, "birefringence_at_long_wavelengths": 0.212, "birefringence_at_589_nm": 0.259, "abbe_number": 21, "onset_of_direct_absorption_at_1_per_μm_eV": 4.22, "onset_above_band_gap_eV": 0.02, "onset_of_direct_absorption_at_10_per_μm_eV": 4.22, "direct_absorption_at_589_nm_per_μm": 0, "efficiency_of_an_ideal_solar_cell_0.5_μm_thick_by_direct_absorption_percent": 0.0}, "structure": {"cell": {"a": 8.114, "b": 9.148, "c": 9.295, "alpha": 63.65, "beta": 79.99, "gamma": 89.07}, "sites": [["C", "2i", 0.0502, 0.273, 0.2139], ["C", "2i", 0.1016, 0.6296, 0.8112], ["C", "2i", 0.2016, 0.804, 0.0636], ["C", "2i", 0.2059, 0.0955, 0.8537], ["C", "2i", 0.2168, 0.6782, 0.359], ["C", "2i", 0.2194, 0.9292, 0.8948], ["C", "2i", 0.2243, 0.2123, 0.6925], ["C", "2i", 0.2491, 0.8161, 0.1891], ["C", "2i", 0.2464, 0.885, 0.7663], ["C", "2i", 0.262, 0.1666, 0.5671], ["C", "2i", 0.2724, 1.0023, 0.6044], ["C", "2i", 0.4093, 0.6513, 0.8088], ["C", "2i", 0.4319, 0.4812, 0.8299], ["H", "2i", 0.0323, 0.1721, 0.337], ["H", "2i", 0.075, 0.2196, 0.129], ["H", "2i", 0.1576, 0.353, 0.1952], ["H", "2i", 0.1426, 0.6858, 0.093], ["H", "2i", 0.1778, 0.1331, 0.9498], ["H", "2i", 0.2078, 0.3389, 0.6656], ["H", "2i", 0.2811, 0.2572, 0.4406], ["H", "2i", 0.2999, 0.9645, 0.508], ["H", "2i", 0.3557, 0.3909, 0.9426], ["H", "2i", 0.3954, 0.4659, 0.7298], ["H", "2i", 0.4359, 0.5393, 0.168], ["O", "2i", 0.0976, 0.4863, 0.84], ["O", "2i", 0.4731, 0.2601, 0.2036], ["N", "2i", 0.25, 0.715, 0.7999], ["Cl", "2i", 0.3495, 0.9832, 0.1834], ["F", "2i", 0.1134, 0.7198, 0.4633], ["F", "2i", 0.1468, 0.543, 0.366], ["F", "2i", 0.3589, 0.6363, 0.4209]], "relaxed_in": "r²SCAN+rVV10", "starting_structure": "a measured one from the Crystallography Open Database"}, "ground_state": {"method": "r²SCAN+rVV10", "program": "dft", "energy_above_hull_meV_per_atom": 291, "magnetic_order": "none"}, "notes_on_the_results": {"notes": ["Every transition is moved up by 0.79 eV, which makes the least direct gap 4.22 eV, as in HSE06. The band gap in HSE06 is 4.20 eV, and without phonons nothing is absorbed between the two.", "The transition across r²SCAN+rVV10's least direct gap, at the zone-boundary point k = (0.5, −0.5, 0), is allowed: its Kane energy 2|p|²/m is 1.34 eV, as a mean over polarisations.", "Some polarisation reaches 1 per μm at 4.22 eV, and at 5.30 eV all of them do, a spread of 1.08 eV. The first polarisation lies at 26° from c and the last at 15° from a, 50° apart.", "Up to 11 eV, the mean ε₂, smoothed by 0.1 eV, has 7 peaks, of which the lowest in energy and the most prominent are 2.7 at 4.6 eV, 3.1 at 6.0 eV, 1.5 at 6.8 eV and 1.2 at 7.7 eV.", "The remaining notes are on the crystal's structure and ground state.", "Its volume ends 9% smaller than in the measured structure from which it began. The calculation leaves out thermal and zero-point expansion."]}, "run_times": {"this_property": ["HSE06 single point with band energies (62 atoms, 8 k-points, bands at 4 k-points): 20 s on 16 vCPUs (AMD EPYC).", "r²SCAN+rVV10 single point with independent-particle optics (62 atoms, 36 k-points, 256 bands, k·p interpolation between the k-points): 1.7 min on 16 vCPUs (Intel Xeon).", "r²SCAN+rVV10 single point with independent-particle optics (62 atoms, 36 k-points, 1 k-point for the optics, 87 empty bands): 41 s on 16 vCPUs (Intel Xeon).", "Together these used 43 vCPU-minutes."]}}